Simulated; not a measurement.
{"formula": "Sr2FeRhO6", "space_group": "R-3", "property": "magnetocrystalline anisotropy and orbital moments", "method": {"name": "r²SCAN with spin–orbit coupling, by second variation with a local stand-in for r²SCAN's exchange–correlation kernel in the spins' response", "program": "dft", "known_error": "On 20 ferromagnetic metals in our tests, given their measured structures and orders, it had the measured easy direction for 15 and the anisotropy constant within a factor of two for 10, but another order can reverse its sign."}, "notes": ["These values belong to the calculated collinear order, which may well not be the real one, and another order would have others.", "The finest k-mesh has 2,744 points, with 76 empty bands and a smearing of 0.1 eV.", "The remaining notes are on the crystal's structure and ground state.", "r²SCAN+U can choose the wrong magnetic order, or give one to a crystal that really has none."], "caution": "The crystal's structure or ground state is in some doubt; see the notes after the results.", "values": {"anisotropy_constant_MJ_per_m3": null}, "structure": {"cell": {"a": 5.559, "c": 13.509}, "sites": [["Sr", "6c", 0, 0, 0.25], ["Fe", "3a", 0, 0, 0], ["Rh", "3b", 0, 0, 0.5], ["O", "18f", 0.0034, 0.4672, 0.2494]], "relaxed_in": "r²SCAN+U (U = 2.5 eV on Fe)", "starting_structure": "a calculated one, made by putting other elements into a structure from the Materials Project or the Crystallography Open Database and relaxing it with the learned potential PET-OMat"}, "ground_state": {"method": "r²SCAN+U", "program": "dft", "energy_above_hull_meV_per_atom": 0, "magnetic_order": "ferromagnetic"}, "notes_on_the_results": {"notes": ["None of the figures below is given as a value, since it is an oxide or a halide that comes out as a metal, which is often false and then spoils the anisotropy.", "Spin–orbit coupling is added to the collinear state by second variation. In r²SCAN the spin moments within atomic spheres are Fe 3.77, Rh 1.08, O 0.25 μB. This calculation leaves out the U, so its moments and gap differ from the ground state's. The net spin moment gives μ₀M = 0.68 T. The magnetic atoms are taken to be those of Fe and Rh.", "The easy axis comes out as c. Spins at right angles to it, along a, cost 0.0157 meV per magnetic atom more, so K = 0.042 MJ/m³, to within about 0.060 from the k-points and their smearing.", "Orbital moments within atomic spheres, in second variation, with the spins along c and then along a, and positive where parallel to the atom's spin: Fe 0.020 and 0.020; Rh 0.071 and 0.073; O 0.006 and 0.006 μB.", "The remaining notes are on the crystal's structure and ground state.", "The Rh ions lie on a symmetry axis and, by a rough count from the net moment, may have their d level partly filled. Uniform strains that split it led to no clearly lower state, but no run started from a Jahn–Teller distortion that alternates from ion to ion. So r²SCAN+U could have missed a gap that needs such a distortion, or an order of the orbitals or charges.", "The crystal comes out as a metal with its U, which suits insulators: a U favours moments, and an order of charges or orbitals that would open a gap can be missed.", "The ground state leaves out spin–orbit coupling, which is strong on Rh, and can change or remove the moments, and with them the order and any gap."]}, "run_times": {"this_property": ["r²SCAN single point with force-theorem magnetic anisotropy, 2 runs (10 atoms, 7×7×7 k-mesh, spin-polarised): 25 s and 80 s (14×14×14 k-mesh for the non-self-consistent bands) on 16 vCPUs (AMD EPYC).", "pymatgen, Ewald sums of magnetic dipoles: 1 s on 4 vCPUs (AMD EPYC).", "Together these used 28 vCPU-minutes."]}}